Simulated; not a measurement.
{"formula": "Ba2Ag4GeBi3", "space_group": "P-4m2", "property": "plasma frequency and Fermi velocity", "method": {"name": "r²SCAN+rVV10", "program": "The DFT code and BoltzTraP2 26.3.1", "known_error": "In our tests on 28 metals, its plasma frequencies missed the measured ones by 13% in the median and were mostly too high, most of all in the magnets Fe and FeSn, at 1.7 and 2.6 times the measured."}, "notes": ["BoltzTraP2 interpolated the bands from 3410 irreducible k-points. The sums over the Fermi surface are at 300 K, without spin–orbit coupling. The plasma frequency is Drude's, unscreened. All electrons are taken to have one mean free path λ, which isn't calculated. Correlations that make electrons heavier are left out."], "structure": {"cell": {"a": 4.832, "c": 11.707}, "sites": [["Ba", "2g", 0, 0.5, 0.2499], ["Ag", "1a", 0, 0, 0], ["Ag", "1b", 0.5, 0.5, 0], ["Ag", "2g", 0, 0.5, 0.6231], ["Ge", "1c", 0.5, 0.5, 0.5], ["Bi", "1d", 0, 0, 0.5], ["Bi", "2g", 0, 0.5, 0.8637]], "relaxed_in": "r²SCAN+rVV10", "starting_structure": "a calculated one from the Alexandria database"}, "values": {"plasma_frequency_eV": 3.51, "rms_fermi_velocity_1e5_m_per_s": 5.66, "resistivity_times_mean_free_path_1e-16_ohm_m2": 24.4, "lowest_plasma_frequency_eV": 2.34, "highest_plasma_frequency_eV": 3.96, "resistivity_times_mean_free_path_along_best_axis_1e-16_ohm_m2": 19.7, "resistivity_times_mean_free_path_along_worst_axis_1e-16_ohm_m2": 47.0}, "ground_state": {"method": "r²SCAN+rVV10", "program": "dft", "energy_above_hull_meV_per_atom": 72, "magnetic_order": "none"}, "notes_on_the_results": {"notes": ["The plasma frequency is 3.96 eV in the ab plane and 2.34 along c, with a root mean square of 3.51. On their own k-mesh, these sums have 0.40 states per eV and atom at the Fermi level.", "The resistivity times λ is 19.7 × 10⁻¹⁶ Ω m² in the ab plane and 47.0 along c, with a harmonic mean of 24.4."]}, "run_times": {"this_property": ["r²SCAN+rVV10 single point with band energies, 14 runs (10 atoms, 192 k-points): from 10 s (bands at 40 k-points) to 75 s (bands at 1,137 k-points) on 16 vCPUs, summing to 9.3 min.", "BoltzTraP2, band interpolation and Boltzmann transport, 5 runs (10 atoms, 6 bands): from 4 s (40 irreducible k-points) to 13 s (1,260 irreducible k-points) on 4 vCPUs (Intel Xeon), summing to 31 s.", "BoltzTraP2, band interpolation and Boltzmann transport (10 atoms, 6 bands, 3,410 irreducible k-points): 50 s on 32 vCPUs (AMD EPYC).", "Together these used 3.0 vCPU-hours."]}}